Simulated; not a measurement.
{"series": "Loss of X from Zn(NEt2)X as a radical, in the gas", "what_changes": "the ligand X", "about": "These values are gathered from the members' own records, and the series may have further members that aren't given here. A pair of members is compared in the methods that have both. The methods disagree on it if two put it in opposite orders, each by more than any stated margin, and it's otherwise too close to tell if one is within that margin. Signs are counted likewise. A percentage is null where the mean size is within the margin. Agreement between methods doesn't show that they're right.", "quantities": [{"quantity": "the reaction's enthalpy at 298 K, in kJ/mol", "methods_and_checks": ["Single points, in Gaussian bases, on PBE0-D3(BJ) structures, with shared vibrational and spin–orbit terms. CCSD(T) is in a triple-zeta basis, with MP2's correction to quadruple zeta. A member may never have been made. The check that follows covers only the members that are marked as within it. On 36 measured main-group bond enthalpies (nearly all to H, halogens or alkyls, and none of them to Ga or In), ωB97M-V is off by a mean of 10 kJ/mol (3.1%), and passes the marks that were set beforehand."], "members": [{"member": "ZnH(NEt2) (X = H)", "note": "It's within the check.", "ωB97M-V": 349.1, "PBE0-D3(BJ)": 330.2, "r²SCAN-D4": 336.2, "ωB97M(2)": 347.3, "CCSD(T)": 352.5}, {"member": "ZnMe(NEt2) (X = Me)", "note": "Bonds like this one missed the check: ωB97M-V puts the first bonds of ZnEt2, CdMe2 and HgMe2 15 to 26% over their measured values, and CCSD(T) is high too.", "ωB97M-V": 324.4, "PBE0-D3(BJ)": 310.1, "r²SCAN-D4": 297.6, "ωB97M(2)": 326.4, "CCSD(T)": 329.1}, {"member": "ZnCl(NEt2) (X = Cl)", "note": "It's within the check.", "ωB97M-V": 456.9, "PBE0-D3(BJ)": 447.5, "r²SCAN-D4": 447.9, "ωB97M(2)": 453.6, "CCSD(T)": 455.7}, {"member": "Zn(NEt2)2 (X = NEt2, diethylamido)", "ωB97M-V": 305.0, "PBE0-D3(BJ)": 288.4, "r²SCAN-D4": 281.3, "ωB97M(2)": 313.5, "CCSD(T)": 325.8}], "agreement": {"margin": 4.0, "all methods": {"on_each_member's_sign": {"agree": 4, "disagree": 0}, "on_each_pair's_order": {"agree": 5, "disagree": 0, "too_close_to_tell": 1}}, "PBE0-D3(BJ) against ωB97M-V": {"on_each_member's_sign": {"agree": 4, "disagree": 0}, "on_each_pair's_order": {"agree": 6, "disagree": 0}, "mean_difference": -14.8, "mean_absolute_difference_as_percent_of_the_mean_size": 4.1, "mean_absolute_difference_in_changes_between_members_as_percent_of_their_mean_size": 6.4}, "r²SCAN-D4 against ωB97M-V": {"on_each_member's_sign": {"agree": 4, "disagree": 0}, "on_each_pair's_order": {"agree": 6, "disagree": 0}, "mean_difference": -18.1, "mean_absolute_difference_as_percent_of_the_mean_size": 5.0, "mean_absolute_difference_in_changes_between_members_as_percent_of_their_mean_size": 13.4}, "ωB97M(2) against ωB97M-V": {"on_each_member's_sign": {"agree": 4, "disagree": 0}, "on_each_pair's_order": {"agree": 6, "disagree": 0}, "mean_difference": 1.35, "mean_absolute_difference_as_percent_of_the_mean_size": 1.1, "mean_absolute_difference_in_changes_between_members_as_percent_of_their_mean_size": 8.2}, "CCSD(T) against ωB97M-V": {"on_each_member's_sign": {"agree": 4, "disagree": 0}, "on_each_pair's_order": {"agree": 5, "disagree": 0, "too_close_to_tell": 1}, "mean_difference": 6.93, "mean_absolute_difference_as_percent_of_the_mean_size": 2.1, "mean_absolute_difference_in_changes_between_members_as_percent_of_their_mean_size": 14.0}}}, {"quantity": "the length of the bond that breaks, in Å", "methods_and_checks": ["Relaxed in PBE0-D3(BJ), in the DFT code. On 33 measured gas-phase bond lengths, PBE0-D3(BJ) is off by a mean of 0.009 Å (0.5%), and passes the marks that were set beforehand."], "members": [{"member": "ZnH(NEt2) (X = H)", "PBE0-D3(BJ)": 1.505}, {"member": "ZnMe(NEt2) (X = Me)", "PBE0-D3(BJ)": 1.912}, {"member": "ZnCl(NEt2) (X = Cl)", "PBE0-D3(BJ)": 2.078}, {"member": "Zn(NEt2)2 (X = NEt2, diethylamido)", "PBE0-D3(BJ)": 1.801}]}]}